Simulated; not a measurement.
{"formula": "MnPt12In3", "space_group": "P4/mmm", "property": "magnetic moments under pressure", "method": {"name": "r²SCAN, from cells of slightly less and more volume with the shape and atoms relaxed, at 0 K", "program": "dft", "known_error": "In our tests of r²SCAN on three strongly magnetic metals, the net moment's fall with pressure was within 12% of the measured one in two of them, but three times too small in YFe₂, and in 29 crystals whose d ln m/d ln V was 1 or more, another meta-GGA found no magnetic order in half, and typically differed by a factor of two in the rest."}, "notes": ["The values leave out spin–orbit coupling.", "The remaining notes are on the crystal's structure and ground state.", "r²SCAN can give a metal moments that are too large, or that the real one lacks, and can choose the wrong order."], "caution": "The crystal's structure or ground state is in some doubt; see the notes after the results.", "structure": {"cell": {"a": 3.991, "c": 15.943}, "sites": [["Mn", "1a", 0, 0, 0], ["Pt", "1c", 0.5, 0.5, 0], ["Pt", "1d", 0.5, 0.5, 0.5], ["Pt", "2h", 0.5, 0.5, 0.2463], ["Pt", "4i", 0, 0.5, 0.1192], ["Pt", "4i", 0, 0.5, 0.3731], ["In", "1b", 0, 0, 0.5], ["In", "2g", 0, 0, 0.2468]], "relaxed_in": "r²SCAN", "starting_structure": "a calculated one from the Alexandria database"}, "values": {"log_moment_slope_with_log_volume": 0.51, "hydrostatic_bulk_modulus_GPa": 220}, "ground_state": {"method": "r²SCAN", "program": "dft", "energy_above_hull_meV_per_atom": 6, "magnetic_order": "ferromagnetic", "kind_of_order_is_decided_in_this_method": false}, "notes_on_the_results": {"notes": ["With 2% less and more volume (steps of 0.02 in ln V), and the shape and atoms relaxed, in the same magnetic order, the pressure changes by +4.63 and −4.16 GPa, which is a bulk modulus of 220 GPa. Each 1% of volume changes a by 0.33% and c by 0.34%.", "The integral of the spin density's size, which is 0.33 μB per atom, changes by −1.00% when squeezed and by +1.02% when stretched, so d ln m/d ln V is 0.51. The net moment changes by −0.070 and +0.081 μB per formula unit.", "The remaining notes are on the crystal's structure and ground state.", "The magnetic order is undecided, since the lowest states are too close to rank with confidence."]}, "run_times": {"this_property": ["r²SCAN relaxation in a fixed cell, 7 runs (16 atoms, 324 k-points, spin-polarised): from 16 s (2 steps) to 47 s (3 steps) on 16 vCPUs, summing to 4.1 min."]}}